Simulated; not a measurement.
{"formula": "PuSbO4(OH)2", "space_group": "P-1", "property": "effective masses", "method": {"name": "r²SCAN without spin–orbit coupling or phonons, as the bare bands' conductivity masses, averaged over each edge's carriers at 300 K", "program": "The DFT code and BoltzTraP2 26.3.1", "known_error": "We have no test on magnets or on bands as narrow as its electrons', whose masses depend strongly on the functional, and whose real carriers often hop as small polarons."}, "notes": ["A carrier's mass is the harmonic mean over directions.", "The distance to the next band is the least at one k-point, among the states within 0.1 eV of the edge.", "A density-of-states mass is that of one band with both spins which would hold as many carriers.", "The moments are held in their order, which a real crystal may have lost at 300 K. Another order, even of nearly the same energy, can halve or double a heavy mass.", "Values are capped at 50 mₑ. A heavier mass is only rough, and the interpolation's noise can make it far too light.", "In reality an actinide's 5f bands are much changed by spin–orbit coupling and by correlation, which are left out, so the figures for any edge that is made of them are only a rough guide.", "Coordinates of k are in the reciprocal axes of the conventional cell.", "The remaining notes are on the crystal's structure and ground state.", "A partly filled 5f shell has several states in r²SCAN, and a calculation can end in one that is up to 0.1 eV per atom above the lowest, with another gap and another ranking of the magnetic orders.", "r²SCAN puts the filled 5f levels of plutonium too high and the empty ones too low, so the real gap may be much wider than r²SCAN's, as it was by 1.5 to 2 eV in our tests of three dioxides.", "r²SCAN can choose the wrong magnetic order, or give one to a crystal that really has none."], "caution": "Some of these results are doubtful; see the notes after them.", "values": {"electron_mass_mₑ": 5.1, "electron_masses_by_direction_mₑ": {"at 11° from c": 2.4, "at 11° from the normal to the bc plane": 6.8, "at 23° from b": 29}, "electron_density_of_states_mass_mₑ": 4.5, "effective_density_of_conduction_states_at_300_K_per_cm3": 2.4e+20, "conduction_bottom_at": "zone-boundary point k = (0, 0, 0.5)", "distance_to_the_next_conduction_band_of_its_spin_eV": 0.29, "distance_to_the_conduction_bottom_of_the_other_spin_eV": 0.85, "hole_mass_mₑ": 2.9, "hole_masses_by_direction_mₑ": {"at 5° from a": 1.8, "at 4° from c": 2.2, "normal to the ac plane": "over 50"}, "hole_density_of_states_mass_mₑ": 3.6, "effective_density_of_valence_states_at_300_K_per_cm3": 1.7e+20, "valence_top_at": "zone-boundary point k = (0.5, 0.5, 0)", "distance_to_the_next_valence_band_of_its_spin_eV": 0.34, "distance_to_the_valence_top_of_the_other_spin_eV": 0.83}, "structure": {"cell": {"a": 4.934, "b": 5.047, "c": 5.655, "alpha": 63.77, "beta": 89.66, "gamma": 64.3}, "sites": [["Pu", "1a", 0, 0, 0], ["Sb", "1f", 0.5, 0, 0.5], ["O", "2i", 0.125, 0.1351, 0.2608], ["O", "2i", 0.2585, 0.1525, 0.738], ["O", "2i", 0.4401, 0.4699, 0.2656], ["H", "2i", 0.3725, 0.5136, 0.7132]], "relaxed_in": "r²SCAN", "starting_structure": "a calculated one from the Alexandria database"}, "ground_state": {"method": "r²SCAN", "program": "dft", "energy_above_hull_meV_per_atom": 50, "magnetic_order": "ferromagnetic"}, "notes_on_the_results": {"notes": ["Holes, whose edge lies at the zone-boundary point k = (0.5, 0.5, 0): 1.81 mₑ at 5° from a, 2.21 at 4° from c and 57 normal to the ac plane, with a harmonic mean of 2.93. Their density-of-states mass, that of one band with both spins which would hold as many carriers as all their valleys do, is 3.64 mₑ. At the edge's own wavevector, the next band of its spin lies 0.46 eV lower. Among the states within 0.1 eV of the edge, that vertical distance falls to about 0.34 eV. The other spin's edge lies about 0.83 eV lower.", "HSE06 puts the valence top at zone-boundary point k = (0.5, 0, 0), so the holes' masses may differ from these.", "The gap of these bands, 0.94 eV, is well under HSE06's, 2.46, so their edges may be other states than the real ones, or have other shapes.", "The remaining notes are on the crystal's structure and ground state.", "The ground state's moments on plutonium are the spins alone, without the orbital moments that spin–orbit coupling brings. The real moments on plutonium, and their order, may be quite different, or they may vanish."]}, "run_times": {"this_property": ["r²SCAN single point with band energies, 5 runs (10 atoms, 8×8×8 k-mesh, spin-polarised): from 61 s (bands at 290 k-points) to 85 s (bands at 253 k-points) on 16 vCPUs (Intel Xeon), summing to 6.1 min.", "BoltzTraP2, band interpolation and Boltzmann transport (10 atoms, 4 bands, 770 irreducible k-points): 30 s on 4 vCPUs (AMD EPYC).", "Together these used 1.7 vCPU-hours."]}}